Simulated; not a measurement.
{"formula": "Sc4IrZn3", "space_group": "P4/mmm", "property": "Bader charges", "method": {"name": "r²SCAN, with Bader's analysis of the density", "program": "our DFT code", "known_error": "In our tests on over 100 crystals, our DFT code's and VASP's mean charges of an element differed by 0.01 e in the median, and by about 0.3 e at most, in perchlorates, where our DFT code's match a calculation with all the electrons."}, "notes": ["Sites are numbered by element in the order of the structure's list, and are given only where an element's atoms differ by 0.05 e or more.", "A Bader charge is not an oxidation state: in a salt it's usually smaller, and in an alloy it also counts how the atoms share the space.", "Our own script averages the atoms' charges, and gives any maximum of the density on a bond between two like atoms of a non-metal or metalloid to those atoms.", "Electrons between the atoms, as in an electride, count as an atom's unless the density has a maximum there.", "The values leave out spin–orbit coupling."], "caution": "The crystal's structure or ground state is in some doubt; see the notes after the results.", "structure": {"cell": {"a": 3.276, "c": 13.363}, "sites": [["Sc", "2g", 0, 0, 0.1179], ["Sc", "2g", 0, 0, 0.3727], ["Ir", "1c", 0.5, 0.5, 0], ["Zn", "1d", 0.5, 0.5, 0.5], ["Zn", "2h", 0.5, 0.5, 0.2471]], "relaxed_in": "r²SCAN", "starting_structure": "a guess, made by putting other elements into a known structure and scaling its cell"}, "values": {"mean_charges_e": {"Sc": 1.5, "Ir": -1.99, "Zn": -1.34}, "charges_of_unlike_sites_e": {"Sc1": 1.57, "Sc2": 1.44, "Zn1": -1.44, "Zn2": -1.3}, "mean_basin_volumes_Å3": {"Sc": 11.5, "Ir": 26.6, "Zn": 23.6}}, "ground_state": {"method": "r²SCAN", "program": "our DFT code", "energy_above_hull_meV_per_atom": 18, "magnetic_order": "ferromagnetic", "kind_of_order_is_decided_in_this_method": false}, "notes_on_the_results": {"notes": ["The remaining notes are on the crystal's structure and ground state.", "Another structure of this formula, one from Alexandria in space group P4/mmm too but with its atoms arranged differently, lies 16 meV per atom below the crystal.", "The magnetic order is undecided, since the lowest states are too close to rank with confidence. DFT often gives a metal weak moments that the real one lacks, so this one's may not be real."]}, "run_times": {"this_property": ["Our DFT code, r²SCAN single point with Bader charges (8 atoms, 676 k-points, spin-polarised): 2.7 min on 4 vCPUs (Intel Xeon)."]}}